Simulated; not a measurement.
{"formula": "YNi", "space_group": "Pnma", "property": "relaxed structure and ground state", "method": {"name": "vdW-DF3-opt2", "program": "VASP 6.6.1", "in_general": "The crystal is relaxed with density functional theory in VASP, a plane-wave PAW code, using vdW-DF3-opt2, a nonlocal van der Waals functional, with spin. DFT starts from a learned potential's guess (PET-MAD or PET-OMat) where that lies near the starting structure, and from the starting structure too where the guess goes far. A few collinear magnetic orders are tried wherever a moment survives, and the relaxation keeps the starting symmetry unless such an order lowers it. All this is at 0 K, for perfectly ordered crystals, without zero-point energy, spin–orbit coupling or a Hubbard U. VASP gives the energies, forces and stresses, and our own optimiser moves the atoms and the cell, with the stress corrected for the finite cutoff."}, "values": {"volume_Å3_per_atom": 19.61, "density_g_per_cm3": 6.25, "formation_energy_eV_per_atom": -0.486, "band_gap_eV": 0.0, "magnetic_order": "none"}, "structure": {"cell": {"a": 7.004, "b": 4.157, "c": 5.389}, "sites": [["Y", "4c", 0.1797, 0.25, 0.1342], ["Ni", "4c", 0.0373, 0.25, 0.6272]], "relaxed_in": "vdW-DF3-opt2", "starting_structure": "a measured one from the Crystallography Open Database", "before_relaxation": {"space_group": "Pnma", "cell": {"a": 7.156, "b": 4.124, "c": 5.515}, "sites": [["Y", "4c", 0.1798, 0.25, 0.1325], ["Ni", "4c", 0.0357, 0.25, 0.6233]]}}, "measured": ["Measured at an unlisted temperature: a = 7.156 Å, b = 4.124 Å and c = 5.515 Å (Klepp and Parthé, Acta Crystallographica B 36, 3093, 1980; COD 2106095). The relaxed volume is 3.6% smaller. In the measured cell, the relaxed fractional coordinates put every atom within 0.03 Å of its measured place."], "notes_on_the_results": {"notes": ["Relaxed YNi: space group Pnma, 8 atoms in the primitive cell, 19.61 Å³ per atom, 6.25 g/cm³", "Neighbours: Y has 7 Ni at 2.84 to 2.91 Å and 6 Y (4 at 3.54 and 2 at 3.57 Å). Ni has 2 Ni at 2.54 Å (110° apart) and 7 Y at 2.84 to 2.91 Å.", "Formation energy: −0.486 eV per atom, from hcp Y (space group P6_3/mmc) and ferromagnetic fcc Ni (space group Fm-3m).", "Magnetism: no moments. No lower state came from starting with parallel or opposed spins.", "Band gap (vdW-DF3-opt2): none, so it is a metal. The density of states at the Fermi level, averaged over about 0.1 eV, is 0.79 per eV per atom."]}, "run_times": {"this_calculation": ["VASP, vdW-DF3-opt2 single point, 15 runs (8 atoms): from 74 s (210 k-points, light settings) to 12 min (160 k-points, spin-polarised, light settings) on 16 vCPUs, summing to 74 min.", "VASP, vdW-DF3-opt2 single point, 2 runs (16 atoms, 105 k-points, spin-polarised, light settings): 6.2 to 9.3 min each on 32 vCPUs (AMD EPYC).", "The learned potential PET-OMat, finite-difference Hessian to precondition DFT's relaxation, 2 runs (8 atoms): 12 to 14 s each on 4 vCPUs (AMD EPYC).", "VASP, vdW-DF3-opt2 relaxation, 2 runs (8 atoms): 16 min (120 k-points, 12 steps) and 62 min (280 k-points, 23 steps) on 16 vCPUs (AMD EPYC).", "VASP, vdW-DF3-opt2 single point with band energies (8 atoms, 280 k-points, bands at 150 k-points): 7.1 min on 16 vCPUs (AMD EPYC).", "Together these used 51 vCPU-hours."]}}